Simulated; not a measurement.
{"formula": "LaAg2Zn2", "space_group": "I4/mmm", "property": "orbital make-up of the electronic states", "method": {"name": "r²SCAN, with Löwdin's projections of the states", "program": "our DFT code", "known_error": "In our tests on 61 crystals, our DFT code and VASP agreed within 0.05 eV on a centre and 1 point on a share nine times in ten, but another choice of orbitals often changes a share by 10 to 60% of itself, and typically moves a centre by 0.1 eV, or by 0.3 for an early metal's d and 0.7 for a metal's p."}, "notes": ["Our DFT code projects the states on free atoms' orbitals, made orthogonal by Löwdin's method, and our own script averages over energy, so counts and shares are approximate.", "A shell's centre is the mean energy of the middle 80% of its filled states, over all its element's atoms, and its marks are the means around their 10% and 90% points. Its count includes its share of the bonds, so a formally empty shell has one too.", "In our tests against measurement (in arXiv:1505.05245 and arXiv:2007.11150), r²SCAN put the d states of Zn and Cd 1.6 to 3.2 eV too high.", "Energies are from the Fermi level, and states are counted down to −12 eV, or −17 for La 5d and Zn 3d. A shell may have gaps between its marks, so its centre is a mean and needn't be a level. Weight in a distant band can pull a mark far out, and the centre too.", "Densities of states are of both spins, and are converged to about 5%, except beside narrow peaks and in dips. Those at the Fermi level are averaged over about 0.1 eV, so beside a steep edge they take in its tail.", "The d shell of La is wide enough to take in part of the neighbours' states, so its weight in the filled states and at the Fermi level can be too high.", "The f shell of La is empty in the free atom, so its count is mixed in from other states, and its weight in the filled states and at the Fermi level depends much on the projection."], "caution": "Some of these results are doubtful; see the notes after them.", "values": {"filled_shells": {"La 5d": {"electrons_per_atom": 2.4, "centre_eV": -2.02, "lower_mark_eV": -5.9, "upper_mark_eV": -0.2}, "La 4f": {"electrons_per_atom": 0.2, "centre_eV": -1.41, "lower_mark_eV": -5.4, "upper_mark_eV": -0.1}, "Ag 4d": {"electrons_per_atom": 9.8, "centre_eV": -5.27, "lower_mark_eV": -6.4, "upper_mark_eV": -4.4}, "Zn 3d": {"electrons_per_atom": 10.0, "centre_eV": -7.47, "lower_mark_eV": -7.7, "upper_mark_eV": -6.8}}, "states_at_the_fermi_level_per_eV_per_atom": 0.73, "mean_states_per_eV_per_atom_in_ranges_from_the_fermi_level": {"−1.5 to 0 eV": 0.43, "−0.3 to 0 eV": 0.59, "0 to 0.3 eV": 0.78, "0 to 1.5 eV": 0.62}, "shares_at_the_fermi_level_percent": {"La 5d": 42, "La 4f": 5, "Ag 4d": 3, "the rest": 50}, "states_at_the_fermi_level_per_eV_per_atom_of_its_element": {"La 5d": 1.52, "La 4f": 0.19, "Ag 4d": 0.048, "Zn 3d": 0.007}}, "structure": {"cell": {"a": 4.415, "c": 10.871}, "sites": [["La", "2a", 0, 0, 0], ["Ag", "4e", 0, 0, 0.3758], ["Zn", "4d", 0, 0.5, 0.25]], "relaxed_in": "r²SCAN", "starting_structure": "a calculated one from the Alexandria database"}, "ground_state": {"method": "r²SCAN", "program": "our DFT code", "energy_above_hull_meV_per_atom": 81, "magnetic_order": "none"}, "notes_on_the_results": {"notes": ["Within 1.5 eV of the Fermi level the density of states, per eV and atom and averaged over about 0.1 eV, is highest (0.92) at the upper end of that range. Within 1.5 eV of the Fermi level it is lowest (0.26) at −1.30 eV.", "The rest of the states lies in shells that aren't named, such as most elements' outer s, or in no orbital, as between the atoms. At the Fermi level it is so large that the named shells are a poor description. Most metals' empty p shells aren't projected on, so their neighbours' counts and shares take in part of that weight."]}, "run_times": {"this_property": ["Our DFT code, r²SCAN single point with density of states (5 atoms, 9×9×9 k-mesh, 16×16×16 k-mesh for the density of states): 27 s on 4 vCPUs (Intel Xeon)."]}}